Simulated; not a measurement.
{"formula": "Sr3As4", "space_group": "Fdd2", "property": "point defect", "of": {"defect": "C on As's site", "site": ["As", "16b", 0.0859, 0.4978, 0.001]}, "method": {"name": "r²SCAN+rVV10 supercell at one k-point, searched from several starting structures in PBEsol, corrected for its size, and set against HSE06's band edges", "program": "VASP 6.6.1, with our DFT code for the band edges and the permittivity, and pydefect 0.10.1 for the correction", "known_error": "Twenty-four acceptors' levels were 0.26 eV from measured ones on average, and mostly too deep; formation energies were 0.5 eV off for Schottky and Frenkel pairs, nearly all in halides, and a like calculation of neutral oxygen vacancies was 0.8 eV off."}, "notes": ["Charges from +1 to −1 were calculated, in a supercell of 56 atoms whose images lie 12.0 Å apart. There, at one mean-value k-point, away from Γ, VASP relaxed eleven defect structures with PBEsol, and then, with r²SCAN+rVV10, the best at each charge that the defect held. A relaxation stops, often at its first step in the second functional, once it is predicted to gain under 4 meV more in the first or 8 meV in the second, and that gain is counted. One that runs out of steps may have up to 50 meV left. The size correction (after Kumagai and Oba) uses a static permittivity of 13.5 to 18.7 by axis. Of two sites it is on the one that is lowest at a charge of −1, by 0.42 eV in PBEsol. Its other charges were started only there, and on another site its levels may differ.", "Only the nearest neighbours are listed, so longer bonds may be left out."], "caution": "The crystal's structure or ground state is in some doubt; see the notes after the results.", "structure": {"cell": {"a": 14.845, "b": 17.854, "c": 5.975}, "sites": [["Sr", "8a", 0, 0, 0], ["Sr", "16b", 0.002, 0.1672, 0.4745], ["As", "16b", 0.0859, 0.3299, 0.4811], ["As", "16b", 0.0859, 0.4978, 0.001]], "relaxed_in": "r²SCAN+rVV10", "starting_structure": "a measured one from the Crystallography Open Database"}, "values": {"host_band_gap_eV": 1.14, "stable_charges": [1, 0, -1], "transition_levels": [{"charges": "+1/0", "above_valence_band_eV": 0.62, "below_conduction_band_eV": 0.52}, {"charges": "0/-1", "above_valence_band_eV": 0.94, "below_conduction_band_eV": 0.21}], "formation_energy_with_fermi_level_at_valence_band_top_eV": {"+1": 2.77, "0": 3.39, "-1": 4.33}, "formation_energy_with_fermi_level_in_mid_gap_eV": 3.34, "growth_for_these_energies": {"favours_the_defect": "most", "chemical_potentials_from_elements_at_0_K_eV": {"C": 0.0, "As": -0.36}, "in_equilibrium_with": ["elemental C", "solid SrAs from the Materials Project"]}, "unpaired_electrons": {"+1": 0, "0": 1, "-1": 0}, "capture_of_a_carrier": {"charge_before": -1, "captures": "hole", "zero_phonon_line_eV": 0.93, "relaxation_energy_eV": 0.36, "mean_phonon_energy_meV": 27, "huang_rhys_factor": 13.5, "classical_barrier_to_nonradiative_capture_eV": 0.23, "emission_peak_if_radiative_eV": 0.58, "emission_width_at_300_K_eV": 0.33}}, "ground_state": {"method": "r²SCAN+rVV10", "program": "our DFT code", "energy_above_hull_meV_per_atom": 0, "magnetic_order": "none"}, "notes_on_the_results": {"notes": ["Aligned by the mean electrostatic potential, HSE06's valence-band top lies 0.17 eV below r²SCAN+rVV10's, and its conduction-band bottom 0.16 eV above r²SCAN+rVV10's, whose gap is 0.81 eV with the supercell's settings. Unless it is said below, a deep level stays put while those edges move, so its depth changes by that edge's shift.", "At a charge of −1, it has 2 As at 2.00 to 2.09 Å, where As had 2 As at 2.47 to 2.55 Å, and lies 0.4 Å off the site. At a charge of 0, with one unpaired electron and 54% of the atoms' spin on one C, it has 2 As at 1.94 Å, where As had 2 As at 2.47 to 2.55 Å, and lies 0.6 Å off the site. At a charge of +1, it has 2 As at 1.88 Å, where As had 2 As at 2.47 to 2.55 Å, and lies 0.8 Å off the site.", "At a charge of −1 the defect can capture a hole from the valence-band top, which frees 0.93 eV. The atoms then move, by 3.5 amu^½ Å in mass-weighted distance, and give 0.36 eV to phonons, so the emission peaks at 0.58 eV. Of that relaxation, 0.07 eV is the correction for the cell's size, mostly for the ions' polarisation beyond it. The motion and its forces are only those within the cell. By the forces that set off that motion, the phonons' mean energy is 27 meV, and so the Huang–Rhys factor is 14. That makes the band 0.23 eV wide at half its height in the cold, and 0.33 eV at 300 K. The two states' parabolas cross 0.23 eV up, which is the classical barrier to capture without light. Any error in HSE06's gap passes into these energies. Stiff modes rule the phonons' mean energy, so the Huang–Rhys factor is a lower bound. In our tests in GaN, this method's emission peaks were 0.15 to 0.9 eV too low.", "The remaining notes are on the crystal's structure and ground state.", "At its size, the gap in r²SCAN+rVV10 is typically 20 to 40% too narrow, by our tests, and can be under half the real one."]}, "run_times": {"this_property": ["Our DFT code, r²SCAN single point, 2 runs (14 atoms): 14 s (24 k-points) and 41 s (160 k-points) on 4 vCPUs (AMD EPYC).", "Our DFT code, r²SCAN single point with band energies (14 atoms, 81 k-points, bands at 89 k-points): 86 s on 16 vCPUs (Intel Xeon).", "Our DFT code, r²SCAN single point with band energies, 2 runs (14 atoms): 36 s (75 k-points, bands at 4 k-points) and 38 s (81 k-points, bands at 18 k-points) on 4 vCPUs (AMD EPYC).", "Our DFT code, HSE06 single point with band energies (14 atoms, 45 k-points, bands at 3 k-points): 6.7 min on 16 vCPUs (Intel Xeon).", "Our DFT code, r²SCAN DFPT Γ-point phonons, permittivity and Born charges with their ground state (14 atoms, 81 k-points, further k-points of its own for the field's response): 3.0 min on 16 vCPUs (AMD EPYC).", "pydefect, finite-size charge corrections, 21 runs: 2 to 4 s each on 4 vCPUs, summing to 50 s.", "Its runs, timed or not, include those on the perfect crystal, and any on an element, but not those behind its hull of competing phases."]}}